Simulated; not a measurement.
{"material": "amorphous SiO₂/largely crystalline HfO₂ with an oxide layer of 75% Ti and 25% Mg", "family": "dipole layers between amorphous silica and largely crystalline hafnia", "design": {"dopant": "Mg", "codopant": "Ti", "share": 75}, "added_cations_1e14_per_cm2": {"Mg": 1.81, "Ti": 5.44}, "method": "Learned potentials made this structure. NEP89 quenched the two films, and PET-MAD relaxed them, and then, with every mass set to 25 u, melted the middle of the stack at 5000 K, held it at 3200 K for 4.5 ps, cooled it to 1400 K in 9 ps and then to 100 K, and relaxed it. r²SCAN at 500 eV (PAW, Γ point, dipole correction) then relaxed it for up to 12 steps, towards 0.12 eV/Å. Atoms tagged 0 stayed where the potentials put them, and those tagged 2 moved as one body. The undoped stacks' and crystalline oxides' values were calculated beforehand in the DFT code, with the same PAW files. A threshold shift is the vacuum step of a blank, which is the same stack with a layer of HfO₂, less this stack's.", "check_against_measurements": "This method missed its check: for six elements, differences between mean shifts were 0.32 V off, where 0.25 was allowed and predicting no change gives 0.44. That supports a large change's direction, and not its size. The other quantities are unchecked. Measured with Ti alone, in other stacks: about +0.25 V for 1 nm of its oxide (Maeng et al., Applied Physics Letters 96, 082905, 2010).", "limits": "There is no silicon channel, gate metal or fixed charge, and the layer was put at the interface by hand. The potentials have no explicit long-range electrostatics. PET-MAD's energies favour large dipoles more than r²SCAN's do, so it probably exaggerates differences between layers. The slab's free faces can set its gap. The melt's height is fixed by an assumed volume for each oxide, which the added thickness mostly repeats.", "note": "This is one small glass. Its step scatters from glass to glass by 0.6 to 1.2 V, depending on the layer, so only the mean of many is a prediction. A state's shares are as the DFT code divides it among the atoms, and another division would give other shares.", "zero_of_the_shifts": "The blank only adds HfO₂ to HfO₂, which should shift nothing, yet its vacuum step lies 0.26 ± 0.05 V from that of the stack with no layer, for an unknown cause. So the zero of these shifts is unsure by about that much, and those from the blank were mostly more negative than the measured ones. This layer's mean shift is negative from the blank and positive from the stack with no layer, so the calculation doesn't show which way it moves a threshold.", "threshold_shift_of_all_cells_V": {"mean": -0.209, "standard_error": 0.064, "cells": 125, "mean_from_the_stack_with_no_layer": 0.057}, "r2SCAN": {"vacuum_step_hafnia_less_silica_eV": -1.717, "slab_gap_eV": 3.063, "highest_filled_state_shares": {"O": 0.94, "Si": 0.04, "Hf": 0.0, "Ti": 0.0, "Mg": 0.02}, "lowest_empty_state_shares": {"O": 0.21, "Si": 0.01, "Hf": 0.02, "Ti": 0.76, "Mg": 0.0}, "threshold_shift_V": 0.615, "largest_force_left_eV_per_angstrom": 0.096, "dopants": {"Mg": {"effective_coordination_number": 4.56, "oxygen_bond_angstrom": 2.043, "share_of_its_oxygens_on_Si": 0.8, "share_of_its_oxygens_on_Hf": 0.1}, "Ti": {"effective_coordination_number": 4.11, "oxygen_bond_angstrom": 1.851, "share_of_its_oxygens_on_Si": 0.5, "share_of_its_oxygens_on_Hf": 0.32}}, "Si_O_Si_bridges": 40, "oxygens_on_one_Si": 16, "O_O_bonds": 0}, "structure_from_the_learned_potentials": {"cell_angstrom": [10.5, 10.5, 28.0], "elements": "O Si O Si O O Si Si O Si O Si O O O O Si O O O O Si Si O O O Si O O O O O Si O O O O Si O O O O Si O O Si Si Si O O O Si O O Si O O O O O O Si Si O O O O O Si Si Si Si O O O O O Hf O Hf O Hf O O O O Hf O O O Hf O O O Hf Hf O O O O O Hf O O O Hf O O O O O Hf Hf Hf Hf Hf Hf O O Hf O O O O Hf Hf O Hf O O Hf O Hf O O O O Hf Hf Hf O O O O Ti O O O O Mg Mg O O O Ti Ti Ti O O O O O O Ti O Ti", "tags": "1100011110000011101010000110011010101000100101000000110010011111111111001212111211112212122112111112212212221221121221222122121222221111221212111111111111111111111111", "positions_angstrom": [[1.963, 9.867, 12.75], [6.822, 2.033, 10.941], [5.775, 4.204, 5.36], [0.482, 7.724, 6.003], [7.397, 4.171, 7.37], [2.959, 3.634, 9.743], [5.628, 9.966, 10.925], [3.079, 9.462, 13.839], [6.713, 3.191, 12.032], [7.151, 4.893, 5.923], [1.87, 5.605, 8.238], [2.647, 4.184, 8.249], [4.549, 8.046, 6.261], [10.038, 4.964, 7.234], [6.915, 2.631, 9.454], [6.22, 9.415, 12.327], [6.272, 6.758, 9.68], [0.224, 9.252, 5.458], [7.639, 7.63, 9.485], [6.677, 8.81, 7.374], [5.527, 1.105, 11.26], [1.114, 0.074, 5.911], [10.056, 5.0, 5.603], [2.691, 8.866, 8.164], [0.391, 0.531, 7.279], [1.836, 4.161, 12.078], [2.856, 3.197, 11.285], [0.072, 7.45, 7.578], [1.223, 1.496, 5.13], [10.118, 5.804, 9.686], [0.043, 0.781, 11.973], [8.544, 4.627, 5.099], [2.772, 9.097, 9.747], [0.797, 4.043, 5.123], [2.437, 1.647, 11.39], [3.434, 2.932, 5.414], [6.694, 10.029, 9.688], [5.918, 7.465, 6.892], [4.088, 4.281, 7.513], [10.306, 6.548, 5.121], [4.008, 5.78, 11.746], [8.363, 1.619, 7.464], [0.286, 5.98, 8.259], [9.659, 3.226, 11.658], [2.669, 10.062, 5.964], [3.926, 7.363, 11.618], [9.507, 0.617, 8.087], [7.537, 9.067, 8.719], [5.611, 6.534, 8.184], [2.092, 7.518, 5.951], [8.942, 9.605, 8.191], [4.738, 3.371, 6.317], [8.1, 1.134, 11.308], [9.894, 1.421, 9.491], [7.131, 2.637, 7.854], [1.788, 3.089, 7.376], [8.666, 5.119, 12.922], [5.706, 2.26, 7.087], [6.842, 6.506, 5.955], [8.56, 5.151, 15.622], [4.124, 9.831, 10.299], [9.589, 1.667, 11.06], [4.075, 6.121, 15.904], [5.315, 7.65, 10.686], [4.226, 3.282, 12.178], [2.338, 9.149, 15.236], [2.704, 7.731, 10.616], [1.529, 10.04, 10.16], [1.532, 0.335, 11.573], [9.483, 3.746, 13.296], [1.808, 2.898, 5.739], [3.081, 8.616, 6.599], [7.12, 0.197, 17.22], [1.964, 8.961, 22.897], [5.729, 9.132, 15.261], [5.464, 8.959, 22.893], [5.391, 5.465, 19.286], [0.232, 6.846, 18.73], [2.096, 7.916, 18.628], [3.715, 2.562, 22.459], [1.903, 2.659, 19.218], [3.666, 1.352, 18.769], [3.784, 0.08, 17.034], [0.362, 5.397, 17.315], [3.717, 4.031, 21.068], [7.216, 4.03, 21.078], [5.748, 3.894, 16.966], [1.973, 6.518, 22.842], [0.291, 4.274, 14.112], [0.214, 4.034, 21.081], [7.213, 2.557, 22.464], [8.876, 2.55, 14.189], [5.412, 0.147, 19.179], [8.963, 6.517, 22.849], [3.804, 6.668, 18.792], [0.161, 1.509, 18.748], [3.215, 2.548, 17.122], [8.982, 7.93, 18.996], [2.026, 5.425, 19.269], [1.968, 3.71, 22.889], [7.218, 1.305, 20.878], [5.555, 9.264, 17.311], [3.722, 6.559, 20.883], [0.206, 1.308, 20.883], [2.998, 5.711, 14.768], [5.467, 5.148, 21.366], [0.212, 9.28, 21.084], [7.217, 6.558, 20.887], [0.244, 2.903, 17.216], [3.713, 9.279, 21.077], [8.962, 3.708, 22.897], [9.099, 4.24, 17.429], [1.87, 4.02, 17.771], [3.715, 7.81, 22.47], [1.781, 9.347, 17.179], [0.214, 7.813, 22.477], [8.964, 5.149, 21.373], [2.0, 0.105, 19.084], [5.465, 1.265, 22.829], [7.214, 7.81, 22.473], [3.713, 1.304, 20.878], [8.936, 0.121, 19.143], [7.216, 9.277, 21.079], [5.466, 6.515, 22.843], [8.942, 9.335, 17.449], [0.212, 2.561, 22.467], [5.457, 2.642, 18.544], [5.465, 10.393, 21.36], [0.216, 6.56, 20.892], [8.962, 8.961, 22.901], [1.962, 10.397, 21.366], [5.462, 3.707, 22.89], [7.194, 6.736, 18.795], [7.194, 5.03, 17.709], [8.889, 2.669, 18.898], [9.1, 5.427, 19.185], [1.962, 1.269, 22.834], [8.962, 10.397, 21.367], [7.199, 1.526, 18.741], [1.967, 5.15, 21.367], [5.604, 5.616, 15.727], [8.96, 1.266, 22.84], [6.097, 5.452, 13.357], [3.668, 5.113, 17.223], [5.543, 4.722, 11.934], [6.71, 5.418, 10.482], [3.936, 0.378, 14.066], [3.837, 8.2, 13.032], [5.404, 7.966, 18.893], [8.815, 5.17, 10.866], [5.21, 1.798, 13.173], [0.201, 0.159, 17.214], [2.497, 2.722, 14.58], [5.123, 2.627, 15.309], [7.61, 5.953, 14.371], [2.056, 4.314, 13.87], [6.983, 9.373, 14.081], [7.496, 2.702, 16.707], [7.83, 7.694, 14.12], [6.734, 0.891, 14.08], [8.565, 10.123, 15.269], [7.277, 8.083, 17.205], [4.03, 7.53, 16.742], [7.939, 1.35, 15.262], [0.1, 8.162, 17.076], [3.657, 1.648, 15.531]]}, "structure_after_r2SCAN": {"cell_angstrom": [10.5, 10.5, 28.0], "elements": "O Si O Si O O Si Si O Si O Si O O O O Si O O O O Si Si O O O Si O O O O O Si O O O O Si O O O O Si O O Si Si Si O O O Si O O Si O O O O O O Si Si O O O O O Si Si Si Si O O O O O Hf O Hf O Hf O O O O Hf O O O Hf O O O Hf Hf O O O O O Hf O O O Hf O O O O O Hf Hf Hf Hf Hf Hf O O Hf O O O O Hf Hf O Hf O O Hf O Hf O O O O Hf Hf Hf O O O O Ti O O O O Mg Mg O O O Ti Ti Ti O O O O O O Ti O Ti", "tags": "1100011110000011101010000110011010101000100101000000110010011111111111001212111211112212122112111112212212221221121221222122121222221111221212111111111111111111111111", "positions_angstrom": [[1.881, 9.774, 12.624], [6.79, 2.03, 10.926], [5.775, 4.204, 5.36], [0.482, 7.724, 6.003], [7.397, 4.171, 7.37], [2.968, 3.587, 9.721], [5.575, 9.977, 10.84], [3.036, 9.382, 13.671], [6.606, 3.171, 12.033], [7.151, 4.893, 5.923], [1.87, 5.605, 8.238], [2.647, 4.184, 8.249], [4.549, 8.046, 6.261], [10.038, 4.964, 7.234], [6.92, 2.647, 9.453], [6.22, 9.364, 12.183], [6.26, 6.752, 9.663], [0.224, 9.252, 5.458], [7.622, 7.646, 9.513], [6.677, 8.81, 7.374], [5.485, 1.104, 11.202], [1.114, 0.074, 5.911], [10.056, 5.0, 5.603], [2.691, 8.866, 8.164], [0.391, 0.531, 7.279], [1.698, 4.002, 12.001], [2.815, 3.125, 11.248], [0.072, 7.45, 7.578], [1.223, 1.496, 5.13], [10.105, 5.814, 9.679], [0.028, 0.85, 11.962], [8.544, 4.627, 5.099], [2.699, 9.104, 9.728], [0.797, 4.043, 5.123], [2.455, 1.564, 11.327], [3.434, 2.932, 5.414], [6.651, 10.059, 9.617], [5.918, 7.465, 6.892], [4.088, 4.281, 7.513], [10.306, 6.548, 5.121], [3.898, 5.704, 11.502], [8.363, 1.619, 7.464], [0.286, 5.98, 8.259], [9.561, 3.263, 11.59], [2.669, 10.062, 5.964], [3.86, 7.303, 11.483], [9.507, 0.617, 8.087], [7.537, 9.067, 8.719], [5.611, 6.534, 8.184], [2.092, 7.518, 5.951], [8.942, 9.605, 8.191], [4.738, 3.371, 6.317], [8.067, 1.138, 11.306], [9.875, 1.426, 9.484], [7.131, 2.637, 7.854], [1.788, 3.089, 7.376], [8.463, 5.074, 12.847], [5.706, 2.26, 7.087], [6.842, 6.506, 5.955], [8.445, 5.008, 15.469], [4.056, 9.827, 10.28], [9.546, 1.698, 11.039], [4.072, 6.016, 15.59], [5.247, 7.628, 10.6], [4.118, 3.271, 12.224], [2.313, 8.955, 15.032], [2.605, 7.722, 10.555], [1.434, 10.038, 10.085], [1.467, 0.314, 11.504], [9.363, 3.768, 13.228], [1.808, 2.898, 5.739], [3.081, 8.616, 6.599], [7.1, -0.078, 16.939], [1.919, 8.575, 22.571], [5.643, 9.03, 15.018], [5.419, 8.573, 22.567], [5.146, 4.942, 18.848], [0.206, 6.51, 18.4], [2.046, 7.589, 18.351], [3.67, 2.176, 22.134], [1.854, 2.313, 18.823], [3.666, 1.087, 18.506], [3.72, -0.022, 16.74], [0.318, 5.116, 16.956], [3.672, 3.645, 20.743], [7.171, 3.644, 20.752], [5.534, 3.727, 16.996], [1.928, 6.132, 22.516], [0.176, 4.372, 13.984], [0.169, 3.648, 20.755], [7.168, 2.171, 22.138], [8.862, 2.498, 14.084], [5.342, -0.252, 18.862], [8.918, 6.131, 22.523], [3.726, 6.381, 18.482], [0.127, 1.212, 18.444], [3.518, 2.529, 17.048], [8.946, 7.604, 18.656], [1.962, 5.058, 18.93], [1.923, 3.324, 22.563], [7.173, 0.919, 20.552], [5.518, 9.004, 17.068], [3.677, 6.173, 20.557], [0.162, 0.922, 20.557], [3.043, 5.716, 14.385], [5.422, 4.762, 21.04], [0.167, 8.894, 20.758], [7.172, 6.172, 20.561], [0.169, 2.606, 16.905], [3.668, 8.893, 20.751], [8.917, 3.322, 22.571], [9.033, 3.948, 17.136], [1.812, 3.718, 17.375], [3.67, 7.424, 22.144], [1.745, 9.086, 16.94], [0.169, 7.427, 22.151], [8.919, 4.763, 21.047], [1.978, -0.237, 18.796], [5.42, 0.879, 22.503], [7.169, 7.424, 22.148], [3.668, 0.918, 20.552], [8.918, -0.224, 18.833], [7.171, 8.891, 20.753], [5.421, 6.129, 22.517], [8.923, 9.065, 17.109], [0.168, 2.175, 22.141], [5.512, 2.285, 18.456], [5.42, 10.007, 21.034], [0.171, 6.174, 20.566], [8.917, 8.575, 22.575], [1.918, 10.011, 21.04], [5.417, 3.321, 22.564], [7.212, 6.497, 18.487], [7.151, 4.73, 17.573], [8.887, 2.358, 18.649], [9.119, 5.101, 18.884], [1.917, 0.883, 22.508], [8.918, 10.011, 21.041], [7.221, 1.23, 18.454], [1.922, 4.764, 21.041], [5.611, 5.47, 15.578], [8.915, 0.88, 22.514], [5.911, 5.645, 13.167], [3.504, 5.007, 16.812], [5.444, 4.715, 11.835], [6.682, 5.395, 10.429], [3.818, 0.352, 13.905], [3.83, 8.154, 12.883], [5.402, 7.571, 18.631], [8.755, 5.205, 10.824], [5.212, 1.812, 13.112], [0.174, -0.109, 16.9], [2.299, 2.84, 14.803], [5.035, 2.548, 15.074], [7.406, 5.888, 14.328], [1.941, 4.309, 13.763], [6.959, 9.265, 13.907], [7.41, 2.457, 16.523], [7.786, 7.586, 14.012], [6.704, 0.801, 13.949], [8.563, 9.962, 15.019], [7.222, 7.833, 16.894], [4.024, 7.406, 16.48], [7.943, 1.212, 15.093], [0.083, 7.891, 16.789], [3.596, 1.591, 15.366]]}, "run_times": ["melt and quench of 2 cells with the learned potential PET-MAD, 64 runs (166 atoms): 2,293 to 5,733 s each on 4 vCPUs (AMD EPYC, Intel Xeon).", "r²SCAN relaxation, 127 runs (166 atoms): 90 to 1,188 s each on 16 vCPUs (AMD EPYC, Intel Xeon).", "HSE06 single point, 4 runs (166 atoms): 429 to 590 s each on 16 vCPUs (AMD EPYC)."]}